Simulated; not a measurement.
{"formula": "La5Re2O12", "space_group": "C2/m", "property": "relaxed structure and formation energy", "method": {"name": "r²SCAN", "program": "dft", "known_error": "On oxides and halides in our tests, it missed measured formation enthalpies by 0.07 eV per atom and volumes by 1% on average. Its competing phases and elements may have used any of our builds. Put on one zero, their energies agreed within 0.13 meV per atom in nine of ten, but about one magnetic run in fifty ended in another state."}, "notes": ["A learned potential took the relaxation's first steps, and DFT finished it. No distortion of lower symmetry was looked for, except any that an order of spins or orbitals brings, so the crystal may be unstable against one.", "The values with spin–orbit coupling rest on a further run, with no atom moved and the spins started along c. All the others leave it out.", "The hull is built from a list of measured and predicted phases of these elements, in the same method. Most of those were relaxed by a learned potential and then loosely by DFT, which in a few left the potential's cell as it was.", "In our tests the cohesive energies of 22 transition metals missed by 0.4 eV per atom on average, and a compound carries its elements' errors in proportion.", "A label such as La1 counts that element's sites, in the structure's order.", "The formation energy is relative to double hcp La, hcp Re and O₂ molecules.", "Our list of phases has no other structure of this formula, so none was compared.", "Its gap is called direct or indirect in the zone of the magnetic cell, which is twice as large as the crystal's primitive cell and folds its bands.", "The magnetic orders were compared without spin–orbit coupling, which is strong on Re, and can change which is lowest.", "r²SCAN can choose the wrong magnetic order, or give one to a crystal that really has none."], "caution": "Some of these results are doubtful; see the notes after them.", "values": {"formation_energy_eV_per_atom": -3.089, "energy_above_hull_meV_per_atom": 41, "cohesive_energy_eV_per_atom": 6.71, "band_gap_eV": 0.28, "gap_is_direct": false, "least_direct_gap_eV": 0.36, "density_g_per_cm3": 7.25, "volume_Å3_per_atom": 15.17, "magnetic_order": "antiferromagnetic", "kind_of_order_is_decided_in_this_method": true, "net_moment_μB_per_formula_unit": 0.0, "formation_energy_with_spin_orbit_eV_per_atom": -3.084, "band_gap_with_spin_orbit_eV": 0.27, "dimensions_of_bonding": 3, "is_polar": false, "nearest_neighbours_Å": {"Re–O": 1.96, "La–O": 2.4}, "neighbours": {"La1": "6 O (4 at 2.43 and 2 at 2.44 Å) [LaO₆ octahedron, angles 73 to 107°]", "La2 and La3": "7 O at 2.40 to 2.59 Å", "Re": "6 O (2 at 1.96, 2 at 1.99 and 2 at 2.09 Å) and 1 Re at 2.48 Å [ReO₆ octahedron, angles 76 to 103°]", "O1": "2 Re at 1.99 Å (77° apart) and 1 La at 2.44 Å", "O2": "2 Re at 2.09 Å (104° apart) and 2 La at 2.47 and 2.49 Å", "O3": "4 La at 2.40 to 2.45 Å", "O4": "1 Re at 1.96 Å and 3 La (1 at 2.43, 1 at 2.57 and 1 at 2.59 Å)"}, "shortest_distances_of_other_pairs_Å": {"La–Re": 3.53, "La–La": 3.75}, "lowest_mixture_of_other_formulas": [{"formula": "La2ReO5", "space_group": "I4/m", "share_of_atoms": 0.702, "formation_energy_eV_per_atom": -3.068, "structure_is_from": "the Materials Project"}, {"formula": "La3ReO8", "space_group": "P2_1/c", "share_of_atoms": 0.21, "formation_energy_eV_per_atom": -3.106, "structure_is_by_analogy": true}, {"formula": "La2O3", "space_group": "P-3m1", "share_of_atoms": 0.088, "formation_energy_eV_per_atom": -3.683, "structure_is_from": "the Materials Project"}], "energy_above_that_mixture_meV_per_atom": 41}, "structure": {"cell": {"a": 13.101, "b": 5.787, "c": 7.988, "beta": 107.86}, "sites": [["La", "2a", 0, 0, 0], ["La", "4i", 0.3098, 0, 0.146], ["La", "4i", 0.3142, 0, 0.6686], ["Re", "4h", 0, 0.2143, 0.5], ["O", "4i", 0.0013, 0, 0.695], ["O", "4i", 0.4991, 0, 0.3392], ["O", "8j", 0.1564, 0.2508, 0.0787], ["O", "8j", 0.1562, 0.2455, 0.5762]], "relaxed_in": "r²SCAN", "before_relaxation": {"source": "a calculated one from the Alexandria database", "space_group": "C2/m", "cell": {"a": 13.146, "b": 5.817, "c": 8.02, "beta": 107.9}, "sites": [["La", "2a", 0, 0, 0], ["La", "4i", 0.3093, 0, 0.146], ["La", "4i", 0.3151, 0, 0.6698], ["Re", "4h", 0, 0.2123, 0.5], ["O", "4i", 0.001, 0, 0.6965], ["O", "4i", 0.4989, 0, 0.3374], ["O", "8j", 0.1561, 0.2508, 0.0781], ["O", "8j", 0.1575, 0.2455, 0.5771]]}}, "notes_on_the_results": {"notes": ["Through its 6 O, La1 shares edges with 2 La, and corners with 8 La (La–O–La 119°) and 4 Re. Through its 7 O, La2 shares edges with 7 La and 2 Re, and corners with 3 La. Through its 7 O, La3 shares edges with 6 La and 2 Re, and corners with 3 La and 2 Re. Through its 6 O, Re shares edges with 4 La and 2 Re, and corners with 4 La.", "The relaxed crystal is itself among the listed phases, one built by analogy with a form of Dy₅Re₂O₁₂.", "Without a U, the gap in r²SCAN of a compound with moments on an open d shell can be several times too narrow."]}, "run_times": {"relaxation_and_ground_state": ["The learned potential PET-MAD, first guess at the structure, which DFT may not use (19 atoms): 13 s on 4 vCPUs (AMD EPYC).", "r²SCAN single point, 2 runs (19 atoms, 36 k-points, spin-polarised): 26 to 51 s each on 4 vCPUs (Intel Xeon).", "r²SCAN single point, 19 runs: from 9 s (19 atoms, 108 k-points, light settings) to 49 s (38 atoms, 60 k-points, spin-polarised, light settings) on 16 vCPUs (Intel Xeon), summing to 8.8 min.", "r²SCAN relaxation, 3 runs (spin-polarised): from 38 s (19 atoms, 135 k-points, 7 steps) to 97 s (38 atoms, 36 k-points, 6 steps) on 16 vCPUs (Intel Xeon), summing to 3.0 min.", "r²SCAN single point with band energies, 3 runs (38 atoms, spin-polarised): from 26 s (24 k-points, bands at 14 k-points) to 1.8 min (72 k-points, bands at 155 k-points) on 16 vCPUs (Intel Xeon), summing to 3.1 min.", "r²SCAN+SOC single point with band energies (38 atoms, 24 k-points, bands at 14 k-points): 3.4 min on 16 vCPUs (Intel Xeon).", "Together these used 5.0 vCPU-hours."]}}